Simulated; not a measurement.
{"formula": "La12Co5Ga", "space_group": "C2/m", "property": "altermagnetism and spin splitting", "method": {"name": "r²SCAN", "program": "dft", "known_error": "Its classing of a given order agreed with a second analysis for all 137 antiferromagnets in our tests, so it is as sure as the calculated order and structure."}, "notes": ["These values belong to the calculated collinear order, which may well not be the real one, and another order would have others.", "The remaining notes are on the crystal's structure and ground state.", "r²SCAN puts the magnetic metals Cr, Fe and Co too low in energy beside many of their compounds, so one that has been made can seem unstable, most of all where that element is among its competing phases.", "r²SCAN can give a metal moments that are too large, or that the real one lacks, and can choose the wrong order."], "caution": "The crystal's structure or ground state is in some doubt; see the notes after the results.", "structure": {"cell": {"a": 13.896, "b": 9.994, "c": 9.557, "beta": 131.55}, "sites": [["La", "4i", 0.3134, 0, 0.6253], ["La", "4i", 0.3528, 0, 0.0315], ["La", "8j", 0.003, 0.1732, 0.6993], ["La", "8j", 0.2146, 0.1888, 0.2092], ["Co", "2a", 0, 0, 0], ["Co", "4g", 0, 0.3075, 0], ["Co", "4i", 0.1419, 0, 0.634], ["Ga", "2d", 0, 0.5, 0.5]], "relaxed_in": "r²SCAN", "starting_structure": "a calculated one from the Alexandria database"}, "values": {"is_altermagnet": false, "largest_spin_moment_within_a_sphere_μB": 1.53}, "ground_state": {"method": "r²SCAN", "program": "dft", "energy_above_hull_meV_per_atom": 46, "magnetic_order": "antiferromagnetic", "kind_of_order_is_decided_in_this_method": false}, "notes_on_the_results": {"notes": ["In the calculated order, spins are parallel out to 7.21 Å, and opposed in all of the Co2–Co2 pairs at 7.27 Å and in all of the Co1–Co2 pairs at 7.43 Å. That leaves out the Co atoms with smaller moments. An element's sites are numbered as they come in the structure. The real crystal's pattern can be another.", "It isn't an altermagnet, since a translation takes one spin's atoms to the other's, which makes the two spins' bands the same at every k-point. None of the orders that were searched is one.", "The remaining notes are on the crystal's structure and ground state.", "The crystal's relaxation began in space group Immm with 18 atoms in the primitive cell, and didn't keep that symmetry.", "The magnetic order is undecided, since the lowest states are too close to rank with confidence."]}}